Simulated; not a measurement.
{"formula": "CaZrN2", "space_group": "R-3m", "property": "band gap under pressure", "method": {"name": "r²SCAN, from cells of slightly less and more volume with the shape and atoms relaxed, at 0 K", "program": "dft", "known_error": "In our tests of r²SCAN on nine mostly stiff crystals without moments, the gap's dE/d ln V was on average 1.0 eV from the measured one and its dE/dP 7 meV per GPa, though a soft crystal's error per GPa can be many times that."}, "values": {"gap_slope_with_pressure_meV_per_GPa": -8.3, "gap_slope_with_log_volume_eV": 1.45, "least_direct_gap_slope_with_log_volume_eV": 2.12, "hydrostatic_bulk_modulus_GPa": 175}, "structure": {"cell": {"a": 3.31, "c": 16.788}, "sites": [["Ca", "3a", 0, 0, 0], ["Zr", "3b", 0, 0, 0.5], ["N", "6c", 0, 0, 0.2383]], "relaxed_in": "r²SCAN", "starting_structure": "a calculated one from the Materials Project"}, "ground_state": {"method": "r²SCAN", "program": "dft", "energy_above_hull_meV_per_atom": 0, "band_gap_eV": 0.83, "magnetic_order": "none"}, "notes_on_the_results": {"notes": ["With 2% less and more volume (steps of 0.02 in ln V), and the shape and atoms relaxed, the pressure changes by +3.64 and −3.35 GPa, which is a bulk modulus of 175 GPa. Each 1% of volume changes a by 0.32% and c by 0.36%.", "The r²SCAN gap changes by −30 meV when squeezed and by +28 meV when stretched, so dE/d ln V is 1.45 eV and dE/dP is −8.3 meV per GPa.", "The least direct gap changes by −44 meV when squeezed and by +41 meV when stretched, so its dE/d ln V is 2.12 eV and its dE/dP is −12.1 meV per GPa.", "The remaining notes are on the crystal's structure and ground state.", "At its size, the gap in r²SCAN is typically 20 to 40% too narrow, by our tests, and can be under half the real one."]}, "run_times": {"this_property": ["r²SCAN relaxation in a fixed cell, 5 runs (4 atoms, 864 k-points): from 8 s (2 steps) to 9 s (3 steps) on 4 vCPUs (AMD EPYC), summing to 41 s.", "r²SCAN single point with band energies, 3 runs (4 atoms, 500 k-points, bands at 59 k-points): 4 to 5 s each on 4 vCPUs (AMD EPYC), summing to 14 s.", "Together these used 3.7 vCPU-minutes."]}}